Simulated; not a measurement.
{"formula": "SrTiSiO5", "space_group": "C2/c", "property": "Bader charges", "method": {"name": "r²SCAN, with Bader's analysis of the density", "program": "our DFT code", "known_error": "In our tests on over 100 crystals, our DFT code's and VASP's mean charges of an element differed by 0.01 e in the median, and by about 0.3 e at most, in perchlorates, where our DFT code's match a calculation with all the electrons."}, "notes": ["Sites are numbered by element in the order of the structure's list, and are given only where an element's atoms differ by 0.05 e or more.", "A Bader charge is not an oxidation state: in a salt it's usually smaller, and in an alloy it also counts how the atoms share the space.", "Our own script averages the atoms' charges, and gives any maximum of the density on a bond between two like atoms of a non-metal or metalloid to those atoms.", "The remaining notes are on the crystal's structure and ground state.", "In a wide-gap oxide of Ti, V, Nb, Ta, Mo or W, the gap in r²SCAN is typically 0 to 15% below the measured edge of absorption, by our tests."], "values": {"mean_charges_e": {"Sr": 1.65, "Ti": 2.39, "Si": 3.31, "O": -1.47}, "charges_of_unlike_sites_e": {"O1": -1.19, "O2": -1.54, "O3": -1.54}, "mean_basin_volumes_Å3": {"Sr": 16.0, "Ti": 6.9, "Si": 2.9, "O": 14.3}}, "structure": {"cell": {"a": 6.701, "b": 8.917, "c": 7.115, "beta": 113.64}, "sites": [["Sr", "4e", 0, 0.3314, 0.25], ["Ti", "4a", 0, 0, 0], ["Si", "4e", 0, 0.6858, 0.25], ["O", "4e", 0, 0.0611, 0.25], ["O", "8f", 0.0929, 0.2091, 0.6133], ["O", "8f", 0.1892, 0.4262, 0.9047]], "relaxed_in": "r²SCAN", "starting_structure": "a calculated one from the Alexandria database"}, "ground_state": {"method": "r²SCAN", "program": "our DFT code", "energy_above_hull_meV_per_atom": 4, "magnetic_order": "none"}, "run_times": {"this_property": ["Our DFT code, r²SCAN single point with Bader charges (16 atoms, 245 k-points): 9 s on 16 vCPUs (AMD EPYC)."]}}